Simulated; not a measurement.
{"formula": "RbCaVS4", "space_group": "P2_1/m", "property": "orbital make-up of the electronic states", "method": {"name": "r²SCAN+rVV10, with Löwdin's projections of the states", "program": "our DFT code", "known_error": "In our tests on 61 crystals, our DFT code and VASP agreed within 0.05 eV on a centre and 1 point on a share nine times in ten, but another choice of orbitals often changes a share by 10 to 60% of itself, and typically moves a centre by 0.1 eV, or by 0.3 for an early metal's d and 0.7 for a metal's p."}, "notes": ["Our DFT code projects the states on free atoms' orbitals, made orthogonal by Löwdin's method, and our own script averages over energy, so counts and shares are approximate.", "A shell's centre is the mean energy of the middle 80% of its filled states, over all its element's atoms, and its marks are the means around their 10% and 90% points. Its count includes its share of the bonds, so a formally empty shell has one too.", "Energies are from the valence-band top, and states are counted down to −17 eV. A shell may have gaps between its marks, so its centre is a mean and needn't be a level. Weight in a distant band can pull a mark far out, and the centre too.", "The shares of the highest filled and the lowest empty state are means over any states that are degenerate with them. Those within 0.3 eV can differ, since a flatter band nearby can outweigh that state.", "The rest of the states lies in shells that aren't named, such as most elements' outer s, or in no orbital, as between the atoms. Most metals' empty p shells aren't projected on, so their neighbours' counts and shares take in part of that weight.", "The empty d shell of Ca is projected on for the shares, and not for the counts.", "The d shell of Ca is wide enough to take in part of the neighbours' states, so its weight in the filled states can be too high.", "These states are calculated without spin–orbit coupling, which would split Rb 4p.", "The remaining notes are on the crystal's structure and ground state.", "The gap in r²SCAN+rVV10 is typically 20 to 30% too narrow, by our tests."], "structure": {"cell": {"a": 6.468, "b": 6.655, "c": 8.918, "beta": 108.51}, "sites": [["Rb", "2e", 0.2257, 0.25, 0.4334], ["Ca", "2e", 0.2713, 0.25, 0.9542], ["V", "2e", 0.7077, 0.25, 0.8223], ["S", "2e", 0.9035, 0.25, 0.0637], ["S", "2e", 0.9054, 0.25, 0.67], ["S", "4f", 0.5086, 0.0036, 0.2196]], "relaxed_in": "r²SCAN+rVV10", "starting_structure": "a calculated one from the Alexandria database"}, "values": {"filled_shells": {"Rb 4p": {"electrons_per_atom": 6.0, "centre_eV": -9.86, "lower_mark_eV": -10.0, "upper_mark_eV": -9.8}, "V 3d": {"electrons_per_atom": 3.7, "centre_eV": -2.37, "lower_mark_eV": null, "upper_mark_eV": -1.7}, "S 3p": {"electrons_per_atom": 4.8, "centre_eV": -1.84, "lower_mark_eV": -3.1, "upper_mark_eV": -0.5}}, "shares_within_0.3_eV_of_the_valence_band_top_percent": {"S 3p": 95, "Ca 3d": 3, "V 3d": 1, "the rest": 2}, "shares_within_0.3_eV_of_the_conduction_band_bottom_percent": {"V 3d": 71, "S 3p": 19, "Ca 3d": 3, "the rest": 7}, "shares_of_the_highest_filled_state_percent": {"S 3p": 96, "Ca 3d": 2, "V 3d": 1, "the rest": 1}, "shares_of_the_lowest_empty_state_percent": {"V 3d": 74, "S 3p": 15, "Ca 3d": 3, "the rest": 8}}, "ground_state": {"method": "r²SCAN+rVV10", "program": "our DFT code", "energy_above_hull_meV_per_atom": 4, "magnetic_order": "none"}, "notes_on_the_results": {"notes": ["Part of V 3d lies far down, among the s bands, which pull its lower mark down to −5.6 eV, so that isn't given as a value.", "The highest energy at which Rb 4p holds most of the states is −9.73 eV, and the next band begins 6.15 eV above that."]}, "run_times": {"this_property": ["Our DFT code, r²SCAN+rVV10 single point with density of states, 2 runs (14 atoms, 48 k-points, 567-point k-mesh for the density of states): 29 to 39 s each on 16 vCPUs.", "Of these, the runs added for the analysis of the shells (methods run: r²SCAN+rVV10) used 7.7 vCPU-minutes.", "Of these, the runs added for the analysis of the band edges (methods run: r²SCAN+rVV10) used 10 vCPU-minutes.", "A calculation may also rest on runs that weren't added for it."]}}